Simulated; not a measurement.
{"formula": "Cs3YNp2Se6", "space_group": "C2/m", "property": "magnetic ordering temperature, exchange couplings and magnons", "method": {"name": "r²SCAN+rVV10 fit to collinear orders' energies, with a classical Monte Carlo", "program": "The DFT code and UppASD 6.0.2", "known_error": "Our tests had too few crystals with such spins to give its error."}, "notes": ["The couplings are from the energies of collinear orders, with the relaxed crystal held. 16 runs were made, in cells of up to 24 atoms. The k-meshes have 24 to 48 points.", "The Curie–Weiss temperature is much rougher than an ordering temperature, and can have the wrong sign where couplings compete.", "With the same couplings, quantum spins S would have mean-field and Curie–Weiss temperatures (S + 1)/S times as large as these classical ones.", "The remaining notes are on the crystal's structure and ground state.", "A partly filled 5f shell has several states in r²SCAN, and a calculation can end in one that is up to 0.1 eV per atom above the lowest, with another gap and another ranking of the magnetic orders.", "The ground state's moments on neptunium are the spins alone, without the orbital moments that spin–orbit coupling brings. The real moments on neptunium, and their order, may be quite different, or they may vanish.", "r²SCAN puts the filled 5f levels of neptunium too high and the empty ones too low, so the real gap may be much wider than r²SCAN's.", "With spin–orbit coupling a gap in r²SCAN+rVV10 is usually too narrow, so it needn't be nearer the real one than the gap without.", "r²SCAN+rVV10 can choose the wrong magnetic order, or give one to a crystal that really has none."], "caution": "Some of these results are doubtful; see the notes after them.", "structure": {"cell": {"a": 7.446, "b": 12.906, "c": 8.692, "beta": 106.71}, "sites": [["Cs", "2a", 0, 0, 0], ["Cs", "4g", 0, 0.3321, 0], ["Y", "2d", 0, 0.5, 0.5], ["Np", "4h", 0, 0.1663, 0.5], ["Se", "4i", 0.2361, 0, 0.6899], ["Se", "8j", 0.2264, 0.3367, 0.6891]], "relaxed_in": "r²SCAN+rVV10", "starting_structure": "a calculated one from the Alexandria database"}, "values": {"curie_temperature_K": null}, "ground_state": {"method": "r²SCAN+rVV10", "program": "dft", "energy_above_hull_meV_per_atom": 2, "magnetic_order": "ferromagnetic"}, "notes_on_the_results": {"notes": ["The fit is too poor for any of the figures below to be given as a value. Such a misfit comes from couplings of more than two spins, from orbitals that are filled differently in different orders, or from longer couplings than could be fitted.", "They are fitted to E = −Σ J e·e over pairs of unit vectors, so a positive J favours parallel spins. There are 7 couplings, out to 8.7 Å, which take in those of longer bonds. Of the couplings, 6 are too small to tell from none, and taken as none. The fit has no separate term for one bond within that reach, at 8.61 Å, so its coupling is either missing or taken in by others. The fit misses the energies by 52 meV per spin, where those energies span 210 meV per spin. The spins are Np 4.0 μB, by the orders' net moments. Spin–orbit coupling is left out, and the functional describes the f moments of Np badly, so what follows may be far from the truth.", "The chief couplings in meV, each with the first atom's number of such neighbours: Np–Np +74.3 (2 at 4.30 Å).", "All of one atom's couplings add up to: Np +149 meV.", "In the model this order is stable against every small turn, so no spiral, canting or other order lies lower.", "In a classical Monte Carlo (UppASD) it orders at 18 K, against 575 K in mean field. Its couplings of over a twentieth of the strongest join the spins only into chains. The Monte Carlo's figure then rests on what little holds the order together, and on the shape of the sample that was simulated, so it isn't given as a value. Whether and where the real crystal orders would also depend on quantum fluctuations and on the anisotropy, which is left out. The Curie–Weiss temperature is +575 K for these classical spins.", "Magnons, by UppASD's linear spin-wave theory without anisotropy: their band is 149 meV wide, and some spins twist almost freely, at least in one direction, so no stiffness is given for the long waves.", "The remaining notes are on the crystal's structure and ground state.", "The gap depends on the magnetic order: on the k-points of the final runs in r²SCAN+rVV10, an order with opposed spins at +4.3 meV per Np has a gap about 0.3 eV wider than the given order's."]}, "run_times": {"this_property": ["r²SCAN+rVV10 single point, 16 runs (spin-polarised): from 65 s to 17 min (both of those: 24 atoms, 24 k-points) on 16 vCPUs, summing to 66 min.", "UppASD, classical Heisenberg Monte Carlo temperature scan with the model's ground state and spin waves (2 spins and 2 couplings per cell, supercells of some thousands of spins): 31 s on 16 vCPUs (AMD EPYC).", "Together these used 18 vCPU-hours."]}}